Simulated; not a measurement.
{"formula": "C14H12N2O6", "space_group": "P2_1/c", "property": "spin–orbit splittings at the band edges", "method": {"name": "r²SCAN with spin–orbit coupling", "program": "dft", "known_error": "In our tests on 11 semiconductors with no atom heavier than tellurium, r²SCAN's split-off energies were typically 5% under the measured ones (in Carrier and Wei, arXiv:cond-mat/0403409), while its gaps are usually too narrow, and its spin splittings have had only one test against measurement (Sakano et al., arXiv:1205.3005)."}, "notes": ["The bands, and so the gap, were made self-consistent with spin–orbit coupling, with no atom moved.", "The crystal has an inversion, which with time reversal keeps every level twofold, so no band's spins are split.", "Coordinates of k are in the reciprocal axes of the conventional cell.", "The remaining notes are on the crystal's structure and ground state.", "In a crystal of molecules, the gap in r²SCAN+rVV10 was typically 35 to 45% narrower than by G₀W₀ in our tests."], "structure": {"cell": {"a": 9.017, "b": 7.024, "c": 12.988, "beta": 129.49}, "sites": [["C", "4e", 0.001, 0.0357, 0.1984], ["C", "4e", 0.029, 0.2086, 0.9469], ["C", "4e", 0.1129, 0.0865, 0.9111], ["C", "4e", 0.167, 0.7044, 0.6245], ["C", "4e", 0.1981, 0.0364, 0.2719], ["C", "4e", 0.2791, 0.5817, 0.7336], ["C", "4e", 0.3951, 0.527, 0.4534], ["H", "4e", 0.0625, 0.6299, 0.2734], ["H", "4e", 0.1216, 0.1982, 0.5319], ["H", "4e", 0.2346, 0.7047, 0.0975], ["H", "4e", 0.2894, 0.1273, 0.3582], ["H", "4e", 0.3344, 0.5041, 0.3499], ["H", "4e", 0.3766, 0.676, 0.4681], ["O", "4e", 0.3054, 0.0957, 0.9873], ["O", "4e", 0.4162, 0.5079, 0.0832], ["O", "4e", 0.4488, 0.1494, 0.74], ["N", "4e", 0.4842, 0.5741, 0.8082]], "relaxed_in": "r²SCAN+rVV10", "starting_structure": "a measured one from the Crystallography Open Database"}, "values": {"r²SCAN_gap_without_the_coupling_eV": 2.67, "r²SCAN_gap_with_the_coupling_eV": 2.67, "valence_top_at": "Γ", "conduction_bottom_at": "near k = (0.25, 0, 0.25)", "valence_spin_splitting_meV": 0, "valence_spin_splitting_coefficient_α_eV_Å": 0, "conduction_spin_splitting_meV": 0, "conduction_spin_splitting_coefficient_α_eV_Å": 0}, "ground_state": {"method": "r²SCAN+rVV10", "program": "dft", "energy_above_hull_meV_per_atom": 428, "magnetic_order": "none"}, "notes_on_the_results": {"notes": ["Without the coupling, neither edge is a threefold level that lies clear of the other bands, so no split-off energy is given.", "The remaining notes are on the crystal's structure and ground state.", "Its volume ends 8% smaller than in the measured structure from which it began. The calculation leaves out thermal and zero-point expansion."]}, "run_times": {"this_property": ["r²SCAN single point, 2 runs (68 atoms): 10 s (18 k-points) and 26 s (72 k-points) on 16 vCPUs (Intel Xeon).", "r²SCAN single point with band energies, 2 runs (68 atoms, 18 k-points): 26 s (bands at 69 k-points) and 32 s (bands at 33 k-points) on 16 vCPUs (Intel Xeon).", "r²SCAN+SOC single point with band energies (68 atoms, 18 k-points, with a search for the band edges over many further k-points): 24 s on 16 vCPUs (Intel Xeon).", "Together these used 31 vCPU-minutes."]}}